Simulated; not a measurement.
{"formula": "Hf3Pt3As4", "space_group": "I-43d", "property": "elastic stiffness", "method": {"name": "r²SCAN, from the stresses under strains of about 1% with the atoms relaxed, at 0 K", "program": "dft", "known_error": "In our tests of r²SCAN on semiconductors and insulators without moments, the bulk modulus was typically 6% from the measured one (167 crystals), and the shear modulus 4%, mostly too high (57)."}, "notes": ["The constants are the independent ones, in Voigt's notation.", "The first three moduli are a polycrystal's, as Hill's means of Reuss's and Voigt's bounds, and they give the sound speeds and the Debye temperature. The hydrostatic bulk modulus is a single crystal's, in the limit of zero pressure. The minimum conductivity is Cahill's estimate of what vibrations alone would carry in the same solid fully disordered, at high temperature, and isn't the crystal's.", "An elastically stable crystal can still have unstable vibrations.", "The values leave out spin–orbit coupling.", "The remaining notes are on the crystal's structure and ground state.", "The gap in r²SCAN is typically 20 to 30% too narrow, by our tests.", "With spin–orbit coupling a gap in r²SCAN is usually too narrow, so it needn't be nearer the real one than the gap without."], "caution": "The crystal's structure or ground state is in some doubt; see the notes after the results.", "values": {"bulk_modulus_GPa": 160, "shear_modulus_GPa": 42.5, "young_modulus_GPa": 117, "poisson_ratio": 0.38, "elastically_stable": true, "elastic_constants_GPa": {"C11": 241, "C12": 119, "C44": 33.2}, "density_g_per_cm3": 12.9, "hydrostatic_bulk_modulus_GPa": 160, "bulk_modulus_bounds_GPa": [160, 160], "shear_modulus_bounds_GPa": [40.6, 44.4], "universal_anisotropy_index": 0.46, "bulk_over_shear_modulus": 3.76, "young_moduli_along_x_y_z_GPa": [163, 163, 163], "linear_compressibilities_along_x_y_z_per_TPa": [2.09, 2.09, 2.09], "longitudinal_sound_speed_km_per_s": 4.09, "transverse_sound_speed_km_per_s": 1.81, "mean_sound_speed_km_per_s": 2.05, "debye_temperature_K": 231, "minimum_lattice_thermal_conductivity_W_per_m_K": 0.62}, "structure": {"cell": {"a": 9.01}, "sites": [["Hf", "12a", 0.375, 0, 0.25], ["Pt", "12b", 0.875, 0, 0.25], ["As", "16c", 0.0913, 0.0913, 0.0913]], "relaxed_in": "r²SCAN", "starting_structure": "a calculated one from the Open Quantum Materials Database"}, "ground_state": {"method": "r²SCAN", "program": "dft", "energy_above_hull_meV_per_atom": 102, "magnetic_order": "none"}, "notes_on_the_results": {"notes": ["The remaining notes are on the crystal's structure and ground state.", "The ground state's band edges weren't searched for again with spin–orbit coupling, so its gap with that may be too wide."]}, "run_times": {"this_property": ["r²SCAN relaxation in a fixed cell for the elastic constants, 3 runs (20 atoms, 4×4×4 k-mesh): from 14 s (2 steps) to 46 s (5 steps) on 16 vCPUs, summing to 88 s."]}}